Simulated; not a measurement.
{"formula": "Na2NpHfS4", "space_group": "P2/m", "property": "band gap", "method": {"name": "HSE06, without phonons or spin–orbit coupling", "program": "dft", "known_error": "In our tests HSE06 left no gap in two magnets that are measured to have one of about 1 eV or more."}, "notes": ["The calculation keeps the crystal's symmetry, so it could miss a gap that needs orbitals or charges to order, or atoms to pair.", "The remaining notes are on the crystal's structure and ground state.", "A partly filled 5f shell has several states in r²SCAN, and a calculation can end in one that is up to 0.1 eV per atom above the lowest, with another gap and another ranking of the magnetic orders. In our tests, r²SCAN's volumes for metals with moments on uranium, plutonium or americium ran from 6% too small to 15% too large.", "The ground state's moments on neptunium are the spins alone, without the orbital moments that spin–orbit coupling brings. The real moments on neptunium, and their order, may be quite different, and in many such metals they vanish.", "DFT can miss strong correlation in the 5f bands of neptunium, so the real states at the Fermi level may be quite different.", "r²SCAN can give a metal moments that are too large, or that the real one lacks, and can choose the wrong order."], "values": {"band_gap_eV": 0.0}, "structure": {"cell": {"a": 6.721, "b": 3.837, "c": 7.035, "beta": 108.05}, "sites": [["Na", "1a", 0, 0, 0], ["Na", "1e", 0.5, 0.5, 0], ["Np", "1f", 0, 0.5, 0.5], ["Hf", "1g", 0.5, 0, 0.5], ["S", "2m", 0.2672, 0, 0.7339], ["S", "2n", 0.2772, 0.5, 0.2781]], "relaxed_in": "r²SCAN", "starting_structure": "a calculated one from the Alexandria database"}, "ground_state": {"method": "r²SCAN", "program": "dft", "energy_above_hull_meV_per_atom": 59, "band_gap_eV": 0.0, "band_gap_with_spin_orbit_eV": 0.0, "magnetic_order": "antiferromagnetic"}, "run_times": {"this_property": ["HSE06 single point with band energies, with its SCF unconverged (16 atoms, 48 k-points, bands at 10 k-points, spin-polarised): 69 s on 16 vCPUs (AMD EPYC).", "HSE06 single point with band energies (16 atoms, 48 k-points, bands at 10 k-points, spin-polarised): 26 min on 16 vCPUs (AMD EPYC).", "HSE06 single point with band energies (16 atoms, 48 k-points, bands at 10 k-points, spin-polarised): 16 min on 32 vCPUs (Intel Xeon).", "PBEsol+U single point, 3 runs (16 atoms, 8 k-points, spin-polarised): 22 to 98 s each on 4 vCPUs (Intel Xeon), summing to 2.9 min.", "PBEsol+U search for the lowest filling of the orbitals (16 atoms, 8 k-points, spin-polarised, light settings): 1.9 min on 4 vCPUs (Intel Xeon).", "Together these used 16 vCPU-hours."]}}